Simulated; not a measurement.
{"formula": "Li2BeSiSe4", "space_group": "I-4", "property": "band gap", "method": {"name": "HSE06, without phonons or spin–orbit coupling, but for the values that name the coupling", "program": "dft", "known_error": "In our tests on 150 semiconductors to which it gave 1 to 4 eV, HSE06 missed the measured gap by 0.3 eV on average, and was up to about 1 eV too narrow in ionic ones."}, "notes": ["In our tests on 16 gaps under 4 eV, HSE06 with the coupling was 0.2 eV narrower than measured on average, and it can be 1 eV narrower in an ionic crystal."], "structure": {"cell": {"a": 5.799, "c": 10.02}, "sites": [["Li", "2a", 0, 0, 0], ["Li", "2c", 0, 0.5, 0.25], ["Be", "2b", 0, 0, 0.5], ["Si", "2d", 0, 0.5, 0.75], ["Se", "8g", 0.2079, 0.2505, 0.6211]], "relaxed_in": "r²SCAN", "starting_structure": "a calculated one from the Alexandria database"}, "values": {"band_gap_eV": 3.58, "gap_type": "direct", "valence_top_at": "Γ", "conduction_bottom_at": "Γ", "least_direct_gap_eV": 3.58, "band_gap_with_spin_orbit_eV": 3.51}, "ground_state": {"method": "r²SCAN", "program": "dft", "energy_above_hull_meV_per_atom": 0, "band_gap_eV": 3.14, "magnetic_order": "none"}, "notes_on_the_results": {"notes": ["The gap with spin–orbit coupling is HSE06's, less the 0.07 eV that the coupling takes from the gap in r²SCAN on this structure."]}, "run_times": {"this_property": ["HSE06 single point with band energies (8 atoms, 32 k-points, bands at 5 k-points): 11 s on 16 vCPUs (Intel Xeon).", "r²SCAN+SOC single point with band energies (8 atoms, 4×4×4 k-mesh, with a search for the band edges over many further k-points): 20 s on 16 vCPUs (Intel Xeon).", "Together these used 8.3 vCPU-minutes.", "Of these, the runs added for a study of the band edges with spin–orbit coupling (methods run: r²SCAN+SOC) used 5.3 vCPU-minutes.", "A calculation may also rest on runs that weren't added for it."]}}